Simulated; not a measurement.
{"formula": "NdCrO4", "space_group": "I4_1/amd", "property": "magnetic ordering temperature, exchange couplings and magnons", "method": {"name": "r²SCAN+U (U = 1 eV on Cr) fit to collinear orders' energies, with a classical Monte Carlo", "program": "Our DFT code and UppASD 6.0.2", "known_error": "On oxides and fluorides with a U it was mostly too low, and came within a quarter of the measured ordering temperature for 7 of 9 in our first test but only 1 of 11 in a second, where it gave 0.1 to 2 times the measured one, and it was far too high for a ferromagnetic iodide."}, "notes": ["The couplings are from the energies of collinear orders, with the relaxed crystal held. 12 runs were made, in cells of up to 24 atoms. The k-meshes have 48 to 125 points.", "The magnons are from linear spin-wave theory without anisotropy.", "The Curie–Weiss temperature is much rougher than an ordering temperature, and can have the wrong sign where couplings compete.", "A coupling's neighbours are the number of such pairs that an atom of its first site has, on average.", "With the same couplings, quantum spins S would have mean-field and Curie–Weiss temperatures (S + 1)/S times as large as these classical ones.", "With a U the couplings and magnons may still be too strong. Classical spins order too low, which can hide that in the temperature.", "The remaining notes are on the crystal's structure and ground state.", "Nd is calculated as trivalent, with its 4f electrons held in the core, so their moment and levels are left out. Its PAW file is pslibrary's, regenerated with an added f projector that was set by agreement with VASP.", "r²SCAN+U can choose the wrong magnetic order, or give one to a crystal that really has none."], "structure": {"origin_choice": 2, "cell": {"a": 7.327, "c": 6.408}, "sites": [["Nd", "4a", 0, 0.75, 0.125], ["Cr", "4b", 0, 0.25, 0.375], ["O", "16h", 0, 0.073, 0.2041]], "relaxed_in": "r²SCAN+U (U = 1 eV on Cr)", "starting_structure": "a measured one from the Crystallography Open Database"}, "values": {"neel_temperature_without_4f_moments_K": 25, "mean_field_temperature_without_4f_moments_K": 35, "curie_weiss_temperature_without_4f_moments_K": -45, "model_keeps_the_order": true, "magnon_bandwidth_meV": 18, "fastest_magnon_speed_km_per_s": 8.1, "mean_spins_with_what_they_induce_μB": {"Cr": 1.0}, "chief_couplings": [{"pair": "Cr–Cr", "distance_Å": 4.0, "neighbours": 4, "spins": "opposed", "J_meV": -1.91}, {"pair": "Cr–Cr", "distance_Å": 6.04, "neighbours": 4, "spins": "opposed", "J_meV": -0.69}, {"pair": "Cr–Cr", "distance_Å": 6.09, "neighbours": 8, "spins": "parallel", "J_meV": -0.11}, {"pair": "Cr–Cr", "distance_Å": 6.41, "neighbours": 2, "spins": "parallel", "J_meV": -0.07}, {"pair": "Cr–Cr", "distance_Å": 7.33, "neighbours": 4, "spins": "parallel", "J_meV": -0.07}]}, "measured": ["The measured magnetic order of its Nd atoms is antiferromagnetic, with both Nd and Cr moments ordered, at 2 K, by neutron diffraction, on a powder (Sáez-Puche et al., Journal of Solid State Chemistry, 2003). The calculation holds the 4f electrons of Nd in the core, and so leaves out their moments.", "A real order can be non-collinear, or repeat over a longer distance than any of the few arrangements that are calculated."], "ground_state": {"method": "r²SCAN+U", "program": "our DFT code", "energy_above_hull_meV_per_atom": 0, "magnetic_order_without_4f_moments": "antiferromagnetic"}, "notes_on_the_results": {"notes": ["They are fitted to E = −Σ J e·e over pairs of unit vectors, so a positive J favours parallel spins. There are 5 couplings, out to 7.3 Å, which take in those of longer bonds. The fit misses the energies by 0.04 meV per spin, where those energies span 10 meV per spin. The 4f spins of Nd are left out, since those electrons are held in the core. So these results are for the other spins alone. In the real crystal the 4f spins couple to those, which can change the order, its temperature and its magnons, most where the other spins' own couplings are weak.", "All of one atom's couplings add up to: Cr +9.14 meV. In such a sum each counts as positive where it favours this order. In the model, parallel spins lie 10 meV per spin above this order, with the structure held.", "In the model this order is stable against every small turn, so no spiral, canting or other order lies lower.", "The remaining notes are on the crystal's structure and ground state.", "In our tests on oxides of tetravalent or pentavalent Cr, so narrow a gap in r²SCAN with a U was typically a quarter of HSE06's. So it may be several times too narrow, though the only one that we could set against measurement was too wide."]}, "run_times": {"this_property": ["Our DFT code, r²SCAN+U single point, 7 runs (spin-polarised): from 19 s (12 atoms, 5×5×5 k-mesh) to 71 s (24 atoms, 48 k-points) on 4 vCPUs (AMD EPYC), summing to 4.6 min.", "Our DFT code, r²SCAN+U single point, 5 runs (24 atoms, spin-polarised): from 13 s to 23 s (both of those: 63 k-points) on 16 vCPUs (AMD EPYC), summing to 78 s.", "UppASD, classical Heisenberg Monte Carlo temperature scan with the model's ground state and spin waves (2 spins and 22 couplings per cell, supercells of some thousands of spins): 19 s on 16 vCPUs (AMD EPYC).", "Together these used 44 vCPU-minutes."]}}